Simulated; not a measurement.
{"formula": "Li2Ca3Br8", "space_group": "Cmce", "property": "effective masses", "method": {"name": "r²SCAN+rVV10 without spin–orbit coupling or phonons, as the bare bands' conductivity masses, averaged over each edge's carriers at 300 K", "program": "The DFT code and BoltzTraP2 26.3.1", "known_error": "In our tests against HSE06 with spin–orbit coupling, r²SCAN's mean masses were 8% off for the electrons of 12 semiconductors and 13% off for the holes of nine, which were mostly too light."}, "notes": ["A carrier's mass is the harmonic mean over directions.", "The distance to the next band is the least at one k-point, among the states within 0.1 eV of the edge.", "The remaining notes are on the crystal's structure and ground state.", "The gap of a halide in r²SCAN+rVV10 is typically 25 to 35% too narrow, by our tests."], "values": {"electron_mass_mₑ": 1.1, "electron_masses_by_direction_mₑ": {"along a": 0.79, "along b": 1.2, "along c": 1.6}, "electron_density_of_states_mass_mₑ": 1.6, "effective_density_of_conduction_states_at_300_K_per_cm3": 5.2e+19, "conduction_bottom_at": "Γ", "distance_to_the_next_conduction_band_eV": 0.0, "hole_mass_mₑ": 2.1, "hole_masses_by_direction_mₑ": {"along b": 0.86, "along c": 4.0, "along a": 30}, "hole_density_of_states_mass_mₑ": 4.6, "effective_density_of_valence_states_at_300_K_per_cm3": 2.5e+20, "valence_top_at": "Γ", "distance_to_the_next_valence_band_eV": 0.0}, "structure": {"cell": {"a": 8.433, "b": 15.928, "c": 11.56}, "sites": [["Li", "8f", 0, 0.1189, 0.3931], ["Ca", "4a", 0, 0, 0], ["Ca", "8e", 0.25, 0.3545, 0.25], ["Br", "8f", 0, 0.0138, 0.7486], ["Br", "8f", 0, 0.2356, 0.2458], ["Br", "16g", 0.2441, 0.1255, 0.9964]], "relaxed_in": "r²SCAN+rVV10", "starting_structure": "a calculated one from the Alexandria database"}, "ground_state": {"method": "r²SCAN+rVV10", "program": "dft", "energy_above_hull_meV_per_atom": 21, "magnetic_order": "none"}, "run_times": {"this_property": ["r²SCAN+rVV10 single point with band energies, 6 runs (26 atoms, 18 k-points): from 17 s (bands at 18 k-points) to 61 s (bands at 320 k-points) on 16 vCPUs, summing to 4.3 min.", "r²SCAN+rVV10 single point with band energies (26 atoms, 18 k-points, bands at 1 k-point): 21 s on 4 vCPUs (Intel Xeon).", "BoltzTraP2, band interpolation and Boltzmann transport (26 atoms, 14 bands, 431 irreducible k-points): 12 s on 4 vCPUs (AMD EPYC).", "Together these used 72 vCPU-minutes."]}}